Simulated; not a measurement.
{"formula": "K3Na(SeO4)2", "space_group": "P-3m1", "property": "Seebeck coefficient against doping and temperature", "of": {"carriers": "electrons"}, "method": {"name": "Boltzmann equation at a constant relaxation time, on r²SCAN's bands with spin–orbit coupling", "program": "The DFT code and BoltzTraP2 26.3.1", "known_error": "In our only tests with gaps over 1 eV in r²SCAN, on three oxides and TiCoSb, whose gaps reach 2.2 eV, it fell short of all 14 measured coefficients, typically by a third."}, "notes": ["BoltzTraP2 interpolated the bands from 46 k-points that symmetry leaves distinct, and misses further points near the edges by about 2 meV.", "Each mass is that of one parabolic band with as many electrons and the same conductivity or Seebeck coefficient.", "The values without an axis are for grains of all orientations side by side.", "While one sign of carrier conducts, the coefficient depends on how the relaxation time changes with energy, and not on its length. The second set of values has scattering in proportion to the density of states, which in doped crystals missed measurements by more, nearly always falling short, and sometimes had the wrong sign.", "The highest power factor is sought among the dopings of 10¹⁷ to 10²¹ per cm³ that give the coefficient the carriers' own sign, and leave the Fermi level within 0.5 eV of the gap.", "Doping only moves the Fermi level in the static crystal's bands, which is crude at 10²¹ per cm³. Phonon drag and polarons are left out, and whether the crystal can be so doped or so heated isn't calculated.", "The remaining notes are on the crystal's structure and ground state.", "A measured crystal that otherwise matches it is reported with a distortion to a lower symmetry, which the calculated one lacks.", "The gap in r²SCAN is typically 20 to 30% too narrow, by our tests."], "caution": "Some of these results are doubtful; see the notes after them.", "values": {"net_doping_per_cm3": [1e+18, 1e+19, 1e+20, 1e+21], "seebeck_coefficient_microvolt_per_K": {"300 K": [-420, -228, -77, null], "600 K": [-510, -314, -137, null], "900 K": [-564, -367, -181, null]}, "seebeck_coefficient_with_scattering_by_density_of_states_microvolt_per_K": {"300 K": [-370, -183, -48, null], "600 K": [-460, -265, -96, null], "900 K": [-511, -315, -133, null]}, "seebeck_coefficient_by_axis_microvolt_per_K": {"a": {"300 K": [-420, -228, -77, null], "600 K": [-511, -315, -138, null], "900 K": [-565, -368, -182, null]}, "c": {"300 K": [-420, -227, -75, null], "600 K": [-509, -313, -136, null], "900 K": [-563, -366, -179, null]}}, "conductivity_over_relaxation_time_1e18_per_ohm_m_s": {"300 K": [0.049, 0.49, 4.6, null], "600 K": [0.047, 0.47, 4.5, null], "900 K": [0.045, 0.45, 4.3, null]}, "conductivity_over_relaxation_time_by_axis_1e18_per_ohm_m_s": {"a": {"300 K": [0.05, 0.5, 4.7, null], "600 K": [0.048, 0.48, 4.6, null], "900 K": [0.046, 0.46, 4.5, null]}, "c": {"300 K": [0.046, 0.46, 4.3, null], "600 K": [0.044, 0.44, 4.2, null], "900 K": [0.042, 0.42, 4.0, null]}}, "fermi_level_above_the_conduction_band_bottom_eV": {"300 K": [-0.06, 0.01, 0.13, null], "600 K": [-0.18, -0.05, 0.11, null], "900 K": [-0.32, -0.13, 0.08, null]}, "conductivity_mass_in_electron_masses": {"300 K": [0.58, 0.58, 0.61, null], "600 K": [0.6, 0.6, 0.63, null], "900 K": [0.63, 0.63, 0.65, null]}, "seebeck_mass_in_electron_masses": {"300 K": [0.56, 0.56, 0.57, null], "600 K": [0.57, 0.57, 0.58, null], "900 K": [0.58, 0.58, 0.59, null]}, "highest_power_factor_over_relaxation_time_1e10_W_per_m_K2_s": {"300 K": 3.1, "600 K": 8.4, "900 K": 15}, "doping_at_that_power_factor_per_cm3": {"300 K": 3e+19, "600 K": 1e+20, "900 K": 2e+20}, "seebeck_coefficient_at_that_power_factor_microvolt_per_K": {"300 K": -137, "600 K": -135, "900 K": -139}, "gap_of_these_bands_eV": 4.7}, "structure": {"cell": {"a": 5.84, "c": 7.478}, "sites": [["K", "1a", 0, 0, 0], ["K", "2d", "1/3", "2/3", 0.3373], ["Na", "1b", 0, 0, 0.5], ["Se", "2d", "1/3", "2/3", 0.778], ["O", "2d", "1/3", "2/3", 0.9956], ["O", "6i", 0.181, 0.819, 0.698]], "relaxed_in": "r²SCAN", "starting_structure": "a calculated one from the Materials Project"}, "ground_state": {"method": "r²SCAN", "program": "dft", "energy_above_hull_meV_per_atom": 0, "magnetic_order": "none"}, "notes_on_the_results": {"notes": ["The bands have a gap of 4.70 eV, against a gap of 4.70 eV without spin–orbit coupling.", "Within 0.3 eV of their bottom, the conduction bands have minima at Γ (one valley).", "A null Seebeck coefficient at one doping is where the Fermi level would lie over 0.5 eV beyond the gap, which wasn't calculated."]}, "run_times": {"this_property": ["r²SCAN+SOC single point with band energies, 2 runs (14 atoms, 48 k-points): 11 s (bands at 31 k-points) and 16 s (bands at 43 k-points) on 16 vCPUs (AMD EPYC).", "BoltzTraP2, band interpolation and Boltzmann transport (14 atoms, 11 bands, 46 irreducible k-points): 4 s on 4 vCPUs (AMD EPYC).", "BoltzTraP2, band interpolation and search for valleys (14 atoms, 11 bands, 46 irreducible k-points): 2 s on 4 vCPUs (AMD EPYC).", "Together these used 7.6 vCPU-minutes."]}}